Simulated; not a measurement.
{"fragment": "CFO", "formula": "COF", "face": "Ru(0001)", "about": "Part of a network of reactions for the thermal atomic layer deposition of Ru on itself. The slab was cut from the crystal at rev-vdW-DF2's lattice (a = 2.711, c = 4.276 Å), and is 6.4 Å thick, with its lowest 50% of atoms held. In rev-vdW-DF2's tests of this slab with Cl, CO and an adatom, a finer k-mesh than the energies' moved an energy of adsorption by up to 0.01 eV (0.5%), a wider cell (where the site was the same) by 0.01 eV (0.6%), and more held layers by 0.07 eV (3.3%), where the percentages are of those energies' mean size.", "method": "Plane-wave PAW DFT. rev-vdW-DF2 made the structures and vibrations, from starts that learned potentials proposed, and r²SCAN+rVV10, optB88-vdW and RPBE are single points on those structures. optB88-vdW is close kin to rev-vdW-DF2, so their agreement shows little, and RPBE has no dispersion, so it binds large fragments too weakly. A star marks what is adsorbed. Each fragment is alone in its cell on a clean face, where a film that grows is crowded and rough. Energies are electronic, with no zero-point energy unless they say so. The slab is Ru64, with its lowest 32 atoms held, in a cell of 1.02 nm² by 22.5 Å, with a dipole correction. Its k-mesh is 2×2 shifted for structures and 3×3 shifted for energies, which are extrapolated from a Gaussian smearing of 0.2 eV. Each energy had a search for lower electronic states. rev-vdW-DF2's also tested for a magnet, and the other methods have spin only where it found one. Free molecules and solids were relaxed in rev-vdW-DF2 too, in cells and meshes of their own, and each method has one cutoff for them and the slab. Atoms count as bonded within 1.22 times the sum of their covalent radii plus 0.1 Å, and hollows of different stacking aren't told apart. Wavenumbers are with the slab held still, so by the reduced mass the stretch of a bond to one of its atoms is too low, by up to about half where that atom is much the lighter.", "search": "The learned potential PET-MAD relaxed 112 starts, which were made by docking it at random sites. It then tried 64 changes to the lowest. Another learned potential relaxed 144 more starts. DFT relaxed 4 of the proposed structures.", "known_errors": ["Against 9 binding energies of H, O and small molecules on Ru, Rh and Ir, derived from measurements, the mean absolute error was 0.33 eV (29% of the mean size) in rev-vdW-DF2, 0.49 (43%) in r²SCAN+rVV10, 0.33 (29%) in optB88-vdW and 0.29 (25%) in RPBE. In rev-vdW-DF2, all of them were too strong. RPBE's error is mostly that of NH₃ and two alkanes, which it binds too weakly or not at all. In rev-vdW-DF2, 7 differences between them of over 0.2 eV (0.61 on average) were 25% off, and 100% had the right sign. So rev-vdW-DF2 missed our pass mark (0.2 eV and 25%, with differences under 50% off and 85% right in sign). Trends between faces are barely tested. No measured case had a halogen, a precursor or a large ligand, or was on Mo or a compound.", "A random 75 early fragments were searched again, about three times as hard and from another seed. In rev-vdW-DF2 that found a state over 0.1 eV lower (3% of a mean formation energy) in 6 of them, by at most 0.8 eV. The larger ones among them had had about 50 to 65 starts on PET-MAD, where later ones have 112."], "first_starts_that_became_something_else_on_PET-MAD": {"CO* + F*": 21}, "formation_energy_eV": {"reaction": "H2O(g) + CH4(g) + HF(g) → CFO* + 3.5 H2(g)", "rev-vdW-DF2": 1.38, "r²SCAN+rVV10": 1.45, "optB88-vdW": 1.3, "RPBE": 2.13, "range": "0.83 eV, 53% of their mean size (0.15 eV without RPBE)", "signs": "agree"}, "in_rev-vdW-DF2": {"bonded": "O to 1 Ru; C to 1 Ru", "bonds_to_the_slab_Å": {"O1–Ru(s)": [2.18], "C2–Ru(s)": [2.01]}, "own_bonds_Å": {"O1–C2": 1.25, "C2–F3": 1.35}, "bader_charge_e": -0.51, "bader_charges_e": {"O1": -1.1, "C2": 1.21, "F3": -0.62}, "work_function_eV": {"clean": 5.3, "with_it": 5.54}, "d_band_centre_of_the_bonded_atoms_when_clean_eV": -1.46, "largest_move_of_a_slab_atom_Å": 0.08, "wavenumbers_cm-1": "43 120 144 238 340 468 690 1030 1402", "poses_and_their_eV_above_it_on_the_structures_mesh": [["O to 1 Ru; C to 1 Ru", 0.0], ["O to 1 Ru; C to 2 Ru", 0.17]], "structure_Å": "O1 0.00 0.00 2.11; C2 0.62 -1.07 1.91; F3 0.99 -1.71 3.04; Ru(s) -0.32 0.55 0.03; Ru(s) 1.02 -1.79 0.08"}, "doubts": ["Some of these results are doubtful; see the notes after them."], "notes_on_the_results": {"doubts": ["In DFT 1 of its 4 starts didn't stay whole, and the lowest of those became CO* + F*, so this minimum may be a high and short-lived one, whose energy is no guide to how strongly the face binds it."]}, "run_times": ["a search for a fragment's poses with the learned potential PET-MAD (67 atoms): 444 s on 16 vCPUs (AMD EPYC).", "relaxations with a learned potential, and not DFT (67 atoms): 9 s on one shared H100.", "rev-vdW-DF2 relaxation of a slab, 5 runs (64 to 67 atoms): 29 to 304 s each on 16 vCPUs (AMD EPYC).", "rev-vdW-DF2 single point on a slab, with a search for lower electronic states, 3 runs (64 to 67 atoms): 16 to 333 s each on 16 vCPUs (AMD EPYC).", "r²SCAN+rVV10 single point on a slab, with a search for lower electronic states, 2 runs (64 to 67 atoms): 130 to 187 s each on 16 vCPUs (AMD EPYC).", "optB88-vdW single point on a slab, with a search for lower electronic states, 2 runs (64 to 67 atoms): 32 to 69 s each on 16 vCPUs (AMD EPYC).", "RPBE single point on a slab, with a search for lower electronic states, 2 runs (64 to 67 atoms): 24 to 53 s each on 16 vCPUs (AMD EPYC).", "rev-vdW-DF2 force constants of an adsorbate by finite differences in the DFT code (67 atoms): 348 s on 16 vCPUs (AMD EPYC)."]}